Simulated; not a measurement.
{"formula": "Ca2NiIn8", "space_group": "P4/mmm", "property": "orbital make-up of the electronic states", "method": {"name": "r²SCAN, with Löwdin's projections of the states", "program": "our DFT code", "known_error": "In our tests on 61 crystals, our DFT code and VASP agreed within 0.05 eV on a centre and 1 point on a share nine times in ten, but another choice of orbitals often changes a share by 10 to 60% of itself, and typically moves a centre by 0.1 eV, or by 0.3 for an early metal's d and 0.7 for a metal's p."}, "notes": ["Our DFT code projects the states on free atoms' orbitals, made orthogonal by Löwdin's method, and our own script averages over energy, so counts and shares are approximate.", "A shell's centre is the mean energy of the middle 80% of its filled states, over all its element's atoms, and its marks are the means around their 10% and 90% points. Its count includes its share of the bonds, so a formally empty shell has one too.", "Energies are from the Fermi level, and states are counted down to −12 eV, or −17 for In 5s and In 5p. A shell may have gaps between its marks, so its centre is a mean and needn't be a level. Weight in a distant band can pull a mark far out, and the centre too.", "Densities of states are of both spins, and are converged to about 5%, except beside narrow peaks and in dips. Those at the Fermi level are averaged over about 0.1 eV, so beside a steep edge they take in its tail.", "The rest of the states lies in shells that aren't named, such as most elements' outer s, or in no orbital, as between the atoms. Most metals' empty p shells aren't projected on, so their neighbours' counts and shares take in part of that weight.", "The empty d shell of Ca is projected on for the shares, and not for the counts.", "The d shell of Ca is wide enough to take in part of the neighbours' states, so its weight at the Fermi level can be too high.", "These states are calculated without spin–orbit coupling, which would split In 5p."], "structure": {"cell": {"a": 4.63, "c": 12.167}, "sites": [["Ca", "2g", 0, 0, 0.3061], ["Ni", "1a", 0, 0, 0], ["In", "2e", 0, 0.5, 0.5], ["In", "2h", 0.5, 0.5, 0.3027], ["In", "4i", 0, 0.5, 0.1195]], "relaxed_in": "r²SCAN", "starting_structure": "a calculated one from the Alexandria database"}, "values": {"filled_shells": {"Ni 3d": {"electrons_per_atom": 8.9, "centre_eV": -1.88, "lower_mark_eV": -2.8, "upper_mark_eV": -1.1}, "In 5s": {"electrons_per_atom": 1.2, "centre_eV": -5.38, "lower_mark_eV": -8.4, "upper_mark_eV": -1.7}, "In 5p": {"electrons_per_atom": 2.2, "centre_eV": -3.01, "lower_mark_eV": -7.2, "upper_mark_eV": -0.6}}, "states_at_the_fermi_level_per_eV_per_atom": 0.41, "mean_states_per_eV_per_atom_in_ranges_from_the_fermi_level": {"−1.5 to 0 eV": 0.52, "−0.3 to 0 eV": 0.39, "0 to 0.3 eV": 0.4, "0 to 1.5 eV": 0.42}, "shares_at_the_fermi_level_percent": {"In 5p": 54, "Ca 3d": 17, "In 5s": 16, "Ni 3d": 10, "the rest": 4}, "states_at_the_fermi_level_per_eV_per_atom_of_its_element": {"Ca 3d": 0.39, "Ni 3d": 0.44, "In 5s": 0.089, "In 5p": 0.31}}, "ground_state": {"method": "r²SCAN", "program": "our DFT code", "energy_above_hull_meV_per_atom": 24, "magnetic_order": "none"}, "notes_on_the_results": {"notes": ["Within 1.5 eV of the Fermi level the density of states, per eV and atom and averaged over about 0.1 eV, is highest (0.87) at the lower end of that range. Within 1.5 eV of the Fermi level it is lowest (0.30) at the upper end of that range."]}, "run_times": {"this_property": ["Our DFT code, r²SCAN single point with density of states, 2 runs (11 atoms, 192 k-points, 1,176-point k-mesh for the density of states): 21 to 27 s each on 16 vCPUs (AMD EPYC).", "Of these, the runs added for the analysis of the shells (methods run: r²SCAN) used 7.2 vCPU-minutes.", "Of these, the runs added for the analysis of the Fermi level (methods run: r²SCAN) used 5.6 vCPU-minutes.", "A calculation may also rest on runs that weren't added for it."]}}